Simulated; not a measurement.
{"formula": "K2Al2O3F2", "space_group": "C2/m", "property": "Seebeck coefficient against doping and temperature", "of": {"carriers": "holes"}, "method": {"name": "Boltzmann equation at a constant relaxation time, on r²SCAN's bands with spin–orbit coupling", "program": "The DFT code and BoltzTraP2 26.3.1", "known_error": "In our only tests with gaps over 1 eV in r²SCAN, on three oxides and TiCoSb, whose gaps reach 2.2 eV, it fell short of all 14 measured coefficients, typically by a third."}, "notes": ["BoltzTraP2 interpolated the bands from 198 k-points that symmetry leaves distinct, and misses further points near the edges by about 1 meV.", "Each mass is that of one parabolic band with as many holes and the same conductivity or Seebeck coefficient.", "While one sign of carrier conducts, the coefficient depends on how the relaxation time changes with energy, and not on its length. The second set of values has scattering in proportion to the density of states, which in doped crystals missed measurements by more, nearly always falling short, and sometimes had the wrong sign.", "The highest power factor is sought among the dopings of 10¹⁷ to 10²¹ per cm³ that give the coefficient the carriers' own sign, and leave the Fermi level within 0.5 eV of the gap.", "Doping only moves the Fermi level in the static crystal's bands, which is crude at 10²¹ per cm³. Phonon drag and polarons are left out, and whether the crystal can be so doped or so heated isn't calculated.", "The remaining notes are on the crystal's structure and ground state.", "The gap in r²SCAN is typically 20 to 30% too narrow, by our tests."], "caution": "Some of these results are doubtful; see the notes after them.", "values": {"net_doping_per_cm3": [1e+18, 1e+19, 1e+20, 1e+21], "seebeck_coefficient_microvolt_per_K": {"300 K": [677, 478, 281, 92], "600 K": [734, 536, 338, 141], "900 K": [767, 569, 370, 172]}, "seebeck_coefficient_with_scattering_by_density_of_states_microvolt_per_K": {"300 K": [651, 453, 258, 73], "600 K": [709, 510, 312, 113], "900 K": [742, 544, 345, 146]}, "seebeck_coefficient_by_axis_microvolt_per_K": {"best conducting": {"300 K": [677, 479, 281, 91], "600 K": [734, 535, 337, 139], "900 K": [765, 566, 368, 169]}, "second": {"300 K": [678, 479, 282, 94], "600 K": [738, 539, 341, 145], "900 K": [774, 575, 377, 180]}, "third": {"300 K": [607, 409, 213, 91], "600 K": [749, 552, 358, 204], "900 K": [821, 623, 426, 240]}}, "conductivity_over_relaxation_time_1e18_per_ohm_m_s": {"300 K": [0.01, 0.1, 1.0, 9.1], "600 K": [0.0083, 0.083, 0.82, 7.2], "900 K": [0.0064, 0.064, 0.63, 5.6]}, "conductivity_over_relaxation_time_by_axis_1e18_per_ohm_m_s": {"best conducting": {"300 K": [0.024, 0.24, 2.4, 22], "600 K": [0.02, 0.2, 1.9, 17], "900 K": [0.015, 0.15, 1.5, 13]}, "second": {"300 K": [0.0061, 0.061, 0.61, 5.5], "600 K": [0.005, 0.05, 0.5, 4.4], "900 K": [0.004, 0.04, 0.39, 3.5]}, "third": {"300 K": [0.0002, 0.0019, 0.017, 0.081], "600 K": [0.00012, 0.0012, 0.012, 0.1], "900 K": [0.00011, 0.0011, 0.011, 0.11]}}, "fermi_level_below_the_valence_band_top_eV": {"300 K": [-0.15, -0.09, -0.02, 0.07], "600 K": [-0.34, -0.22, -0.1, 0.04], "900 K": [-0.56, -0.38, -0.2, 0.0]}, "conductivity_mass_in_electron_masses": {"300 K": [2.8, 2.8, 2.8, 3.1], "600 K": [3.4, 3.4, 3.5, 3.9], "900 K": [4.4, 4.4, 4.5, 5.1]}, "seebeck_mass_in_electron_masses": {"300 K": [4.1, 4.1, 4.0, 3.3], "600 K": [3.2, 3.2, 3.2, 2.8], "900 K": [2.8, 2.8, 2.7, 2.5]}, "highest_power_factor_over_relaxation_time_1e10_W_per_m_K2_s": {"300 K": 11, "600 K": 15, "900 K": 17}, "doping_at_that_power_factor_per_cm3": {"300 K": 4e+20, "600 K": 6e+20, "900 K": 8e+20}, "seebeck_coefficient_at_that_power_factor_microvolt_per_K": {"300 K": 174, "600 K": 186, "900 K": 192}, "gap_of_these_bands_eV": 4.8}, "structure": {"cell": {"a": 11.251, "b": 8.147, "c": 6.087, "beta": 91.72}, "sites": [["K", "4i", 0.1002, 0, 0.7421], ["K", "4i", 0.3387, 0, 0.3311], ["Al", "8j", 0.1257, 0.2982, 0.1468], ["O", "4e", 0.25, 0.25, 0], ["O", "4g", 0, 0.2363, 0], ["O", "4i", 0.3762, 0, 0.7646], ["F", "8j", 0.1318, 0.1834, 0.388]], "relaxed_in": "r²SCAN", "starting_structure": "a calculated one from the Materials Project"}, "ground_state": {"method": "r²SCAN", "program": "dft", "energy_above_hull_meV_per_atom": 23, "magnetic_order": "none"}, "notes_on_the_results": {"notes": ["The bands have a gap of 4.80 eV, against a gap of 4.80 eV without spin–orbit coupling.", "Within 0.3 eV of their top, the valence bands have maxima at Γ (one valley) and at the zone-boundary point k = (1, 0, −0.5) (one valley, 0.22 eV lower). Here k is in the reciprocal axes of the conventional cell. Valleys with a barrier of under 15 meV between them count as one.", "The values without an axis are for grains of all orientations side by side. In so low a symmetry the axes are the conductivity's principal ones, which are found anew at each doping and temperature. It can conduct under 5% as well along the third as it does at best, so the coefficient there is of little use."]}, "run_times": {"this_property": ["r²SCAN+SOC single point with band energies, 3 runs (18 atoms, 32 k-points): from 11 s (bands at 19 k-points) to 43 s (bands at 164 k-points) on 16 vCPUs (AMD EPYC), summing to 73 s.", "BoltzTraP2, band interpolation and Boltzmann transport (18 atoms, 9 bands, 198 irreducible k-points): 6 s on 4 vCPUs (AMD EPYC).", "BoltzTraP2, band interpolation and search for valleys (18 atoms, 9 bands, 198 irreducible k-points): 4 s on 4 vCPUs (AMD EPYC).", "Together these used 20 vCPU-minutes."]}}